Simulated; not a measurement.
{"series": "The residual resistivity of TiSi2 (C54) with Pt on sites of Ti", "what_changes": "their number", "about": "These values are gathered from the members' own records, and the series may have further members that aren't given here. A pair of members is compared in the methods that have both. The methods disagree on it if two put it in opposite orders, each by more than any stated margin, and it's otherwise too close to tell if one is within that margin. Signs are counted likewise. A percentage is null where the mean size is within the margin. Agreement between methods doesn't show that they're right.", "quantities": [{"quantity": "the residual resistivity, in µΩ·cm", "methods_and_checks": ["The Kubo–Greenwood formula on plane-wave DFT in VASP, with our own extrapolation from an added scattering rate η to none, in three random supercells of about 200 sites, with their atoms at rest after relaxations by a learned potential and then PBEsol. The cells' scatter leaves a value unsure by several per cent or more, in all the methods alike, so close members' order is unsure. We didn't calculate whether a crystal would hold so much disorder. We compared about 680 of our results with about 3 defects for each 100 sites, in PBEsol, with the dilute limit by another method and program, which they needn't match exactly. In hosts with ample carriers, about 530 defects with no spin gave a median of 0.99 times that limit, with four fifths between 0.78 and 1.22 times, and all between 0.3 and 2.5. Another 70 weak scatterers, whose limit is under 5 µΩ·cm, gave 0.8 to 2.3 times, and 34 that were run with spin 0.2 to 1.9. In semimetals and other hosts with few carriers, 46 gave 0.1 to 3.3 times. That leaves out the cases that we call unresolved and ten whose guests lay in another place, and no larger amount was compared. The functionals share these errors, so their spread is no bound on them. This method narrowly passed its lab check on crystals. r²SCAN (or PBEsol, for three with moments) was off by a factor of 1.32 on average, where our limit for passing is 1.35, against the measured residual resistivities of 21 crystals with 2 to 26% of vacancies or solutes. It gave 0.6 to 1.3 times the measured value, but 3.5 times for one nitride whose perfect crystal is unstable. It put in the right order all ten pairs that differ only in amount, and whose measured values differ by over 20%. None had interstitials or exchanged atoms, and none was of NiAl, TiN, Ru, Mo, Rh or Ir."], "members": [{"member": "2.9 for each 100 of all its sites, which is 9% of its Ti sites", "r²SCAN": 123.0, "PBEsol": 125.0, "LDA": 125.0}, {"member": "11.9 for each 100 of all its sites, which is 36% of its Ti sites", "note": "In the relaxation up to 13 of a cell's atoms on sites moved by over 0.6 Å, so many of its defects may have changed their form, and the name says only how they began. A cell changed its shape by 3%, which a film's surroundings might not allow.", "r²SCAN": 223.0, "PBEsol": 217.0, "LDA": 218.0}], "agreement": {"margin": 2.0, "all methods": {"on_each_member's_sign": {"agree": 2, "disagree": 0}, "on_each_pair's_order": {"agree": 1, "disagree": 0}}, "PBEsol against r²SCAN": {"on_each_member's_sign": {"agree": 2, "disagree": 0}, "on_each_pair's_order": {"agree": 1, "disagree": 0}, "mean_difference": -2.0, "mean_absolute_difference_as_percent_of_the_mean_size": 2.3, "mean_absolute_difference_in_changes_between_members_as_percent_of_their_mean_size": 8.0}, "LDA against r²SCAN": {"on_each_member's_sign": {"agree": 2, "disagree": 0}, "on_each_pair's_order": {"agree": 1, "disagree": 0}, "mean_difference": -1.5, "mean_absolute_difference_as_percent_of_the_mean_size": 2.0, "mean_absolute_difference_in_changes_between_members_as_percent_of_their_mean_size": 7.0}}}]}